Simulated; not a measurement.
{"formula": "BaTiO3", "space_group": "Amm2", "property": "point defect", "of": {"defect": "interstitial Ba"}, "method": {"name": "r²SCAN supercell at one k-point, searched from several starting structures in PBEsol, relaxed in VASP, given its energies by single points in our DFT code, corrected for its size, and set against HSE06's band edges, with VASP's changes of energy in a larger supercell of 130 atoms", "program": "VASP 6.6.1 for the supercells' structures, with our DFT code for their energies, our DFT code for the band edges and the permittivity, and pydefect 0.10.1 for the correction", "known_error": "This sort of defect wasn't checked systematically, but donors' levels deeper than 0.1 eV were 0.4 eV from measured ones on average, and anion vacancies' 0.6 eV; formation energies were 0.5 eV off for Schottky and Frenkel pairs, nearly all in halides, and a like calculation of neutral oxygen vacancies was 0.8 eV off; those tests had no larger supercell. All those tests but the oxygen vacancies' had VASP's energies for the supercells, and not our DFT code's. The cells weren't relaxed again in our DFT code, which would usually change the energies only slightly. A capture's relaxation and emission peak are more sensitive to that."}, "notes": ["Charges from +2 to 0 were calculated, in a supercell of 60 atoms whose images lie 9.8 Å apart. There, at one mean-value k-point, away from Γ, VASP relaxed 13 defect structures with PBEsol, and then, with r²SCAN, the best at each charge that the defect held. A relaxation stops, often at its first step in the second functional, once it is predicted to gain under 4 meV more in the first or 8 meV in the second, and that gain is counted. One that runs out of steps may have up to 50 meV left. The size correction (after Kumagai and Oba) uses a static permittivity taken as 22 to over 200 by axis. In our DFT code's perturbation theory with r²SCAN a polar vibration is imaginary, at 74i cm⁻¹, so the crystal has no static permittivity of its own, and that vibration is taken as real and very soft.", "O₂ is taken as no richer than at 1000 K and 1 bar, and all else is at 0 K.", "Only its likeliest places were calculated, so a lower one may have been missed. Only the nearest neighbours are listed, so longer bonds may be left out. In such a compound of Ti, HSE06's gap may be too wide as well as too narrow, and the levels' depths err with it. The edges' error also passes into the formation energies of charged states, and of those with a shallow or localised carrier.", "The remaining notes are on the crystal's structure and ground state.", "The gap in r²SCAN is typically 20 to 30% too narrow, by our tests."], "caution": "Some of these results are doubtful; see the notes after them.", "structure": {"cell": {"a": 3.963, "b": 5.716, "c": 5.749}, "sites": [["Ba", "2a", 0, 0, 0], ["Ti", "2b", 0.5, 0, 0.4844], ["O", "2a", 0, 0, 0.5181], ["O", "4e", 0.5, 0.243, 0.2713]], "relaxed_in": "r²SCAN", "starting_structure": "a measured one from the Crystallography Open Database"}, "values": {"host_band_gap_eV": 3.75, "stable_charges": null, "transition_levels": [{"charges": "+2/+1", "above_valence_band_eV": 3.49, "below_conduction_band_eV": 0.25}, {"charges": "+1/0", "above_valence_band_eV": null, "below_conduction_band_eV": null}], "formation_energy_with_fermi_level_at_valence_band_top_eV": {"+2": 1.98, "+1": 5.47, "0": null}, "formation_energy_with_fermi_level_in_mid_gap_eV": 5.72, "growth_for_these_energies": {"favours_the_defect": "most", "chemical_potentials_from_elements_at_0_K_eV": {"Ba": -0.56}, "in_equilibrium_with": ["solid Ti₂O from the Materials Project", "solid Ba₂TiO₄ from the Materials Project"]}, "opposite_growth": {"chemical_potentials_from_elements_at_0_K_eV": {"Ba": -5.81}, "in_equilibrium_with": ["O₂ gas at 1000 K and 1 bar", "solid Ba₄Ti₁₃O₃₀ from the Materials Project"], "adds_to_formation_energy_eV": 5.26}, "unpaired_electrons": {"+2": 0, "+1": 1}, "capture_of_a_carrier": {"charge_before": 1, "captures": "hole", "zero_phonon_line_eV": 3.49, "relaxation_energy_eV": 0.63, "mean_phonon_energy_meV": 59, "huang_rhys_factor": 10.6, "classical_barrier_to_nonradiative_capture_eV": 3.26, "emission_peak_if_radiative_eV": 2.86, "emission_width_at_300_K_eV": 0.5}}, "ground_state": {"method": "r²SCAN", "program": "our DFT code", "energy_above_hull_meV_per_atom": 0, "magnetic_order": "none"}, "notes_on_the_results": {"notes": ["By its imaginary polar vibration the perfect crystal would distort at 0 K, and these numbers are for the undistorted form.", "Aligned by the mean electrostatic potential, HSE06's valence-band top lies 0.71 eV below r²SCAN's, and its conduction-band bottom 0.42 eV above r²SCAN's, whose gap is 2.62 eV with the supercell's settings. Unless it is said below, a deep level stays put while those edges move, so its depth changes by that edge's shift.", "The formation energies and levels are from single points in our DFT code with r²SCAN, at the same k-point, on the structures that VASP relaxed: the perfect cell's and the defect's at a charge of +2, and also as the trapped electron distorts it. The elements' energies are our DFT code's too, as the chemical potentials are. The structures, the spins, the orbitals that decide which states count, the band masses, the changes in the larger supercell and the relaxation that follows a capture are VASP's. So are r²SCAN's own gap and band edges above, and the energy by which the perfect crystal traps a carrier, which therefore compares only roughly with the energies here.", "With r²SCAN, VASP also relaxed the states that are stable or nearly so in a larger supercell, of 130 atoms whose images lie 12.6 Å apart, and corrected them likewise. That changed their energies by −0.28 eV at +2 and −0.30 eV at +1 with the electron trapped. The results include those changes, while the structures, the relaxation that follows a capture and any other state's energy are the first cell's. Counting from the valence-band top, the first cell alone gave (+2/+1) at 3.51 eV; (+1/0) not settled. A still larger cell might move the formation energy by up to as much again, either way.", "At the level (+2/+1) the electron is localised on a single Ti (one with 6 O neighbours), though it is at the point of spreading. Its energy is taken from the orbital that it fills, in the distorted cell with that orbital empty, since r²SCAN would spread it out, and moves with the conduction-band bottom from r²SCAN to HSE06. The level (+1/0) isn't given: a further electron may well be held like the one before it, but this method can't show how deeply. It isn't known whether the defect can turn negative.", "At a charge of +2, it has 4 O at 2.34 to 2.41 Å and 1 Ba at 2.65 Å, and one Ba atom has moved 1.2 Å away from it. At a charge of +1 the defect has the localised electron. 47% of its orbital is on one Ti, with 25% in all on two more Ti nearby. The first Ti's 6 bonds to O, of 1.88 to 2.15 Å, change by between −0.09 and +0.34 Å.", "From its element at 0 K, whatever else that would form, it costs 0.56 eV less.", "At a charge of +1 the defect can capture a hole from the valence-band top, which frees 3.49 eV. The atoms then move, by 3.4 amu^½ Å in mass-weighted distance, and give 0.63 eV to phonons, so the emission peaks at 2.86 eV. Of that relaxation, 0.34 eV is the correction for the cell's size, mostly for the ions' polarisation beyond it. The motion and its forces are only those within the cell. By the forces that set off that motion, the phonons' mean energy is 59 meV, and so the Huang–Rhys factor is 11. That makes the band 0.45 eV wide at half its height in the cold, and 0.50 eV at 300 K. The two states' parabolas cross 3.3 eV up, which is the classical barrier to capture without light. Any error in HSE06's gap passes into these energies. For the capture's relaxation, the trapped electron's structure was relaxed again, with a looser limit on the electron's spread, until its atoms came to rest. It then has 64% of its orbital on its two leading atoms, and is bound 0.01 eV more deeply. Its level and structure as given here, and the energy that is freed, are from before that last step. Stiff modes rule the phonons' mean energy, so the Huang–Rhys factor is a lower bound. The hole is taken from its band's edge, though by this method it first traps itself in this crystal, by 0.31 eV, which would lower the zero-phonon line by as much. In our tests in GaN, this method's emission peaks were 0.15 to 0.9 eV too low.", "A separate search, for the crystal's doping limits, found this defect lower in the first supercell, with a formation energy at the valence-band top of 1.54 eV at a charge of +3 (for a charged state, that is VASP's energy plus the two codes' difference in this study). So which charges are stable isn't settled, nor is any level or energy that this undercuts.", "These numbers aren't settled, and are only for information. The charges that came out stable are +2, +1 and 0. With the Fermi level at the valence-band top, the formation energy came out at 9.21 eV or less at a charge of 0. A bound isn't a run's energy, but that of the next charge with a weakly bound carrier added."]}, "run_times": {"this_property": ["Our DFT code, r²SCAN single point, 5 runs: from 5 s (5 atoms, 128 k-points) to 21 s (61 atoms, 1 k-point, charged cell) on 4 vCPUs, summing to 62 s.", "Our DFT code, HSE06 single point with band energies (5 atoms, 128 k-points, bands at 1 k-point): 14 s on 16 vCPUs (AMD EPYC).", "Our DFT code, r²SCAN single point with band energies, 2 runs (5 atoms, 250 k-points): 5 s (bands at 4 k-points) and 5 s (bands at 22 k-points) on 4 vCPUs (AMD EPYC).", "Our DFT code, r²SCAN DFPT Γ-point phonons, permittivity and Born charges with their ground state (5 atoms, 128 k-points, further k-points of its own for the field's response): 18 s on 4 vCPUs (AMD EPYC).", "pydefect, finite-size charge corrections, 20 runs: 2 to 19 s each on 4 vCPUs, summing to 83 s.", "Its runs, timed or not, include those on the perfect crystal, and any on an element, but not those behind its hull of competing phases."]}}